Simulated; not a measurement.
{"formula": "BiTaO4", "space_group": "Pnna", "property": "point defect", "of": {"defect": "W on Ta's site"}, "method": {"name": "r²SCAN supercell at one k-point, searched from several starting structures in PBEsol, relaxed in VASP, given its energies by single points in our DFT code, corrected for its size, and set against HSE06's band edges", "program": "VASP 6.6.1 for the supercells' structures, with our DFT code for their energies, our DFT code for the band edges and the permittivity, and pydefect 0.10.1 for the correction", "known_error": "Twenty donors' levels were 0.15 eV from measured ones on average, but the seven deeper than 0.1 eV were 0.4 off and the worst 1.4; formation energies were 0.5 eV off for Schottky and Frenkel pairs, nearly all in halides, and a like calculation of neutral oxygen vacancies was 0.8 eV off. All those tests but the oxygen vacancies' had VASP's energies for the supercells, and not our DFT code's. The cells weren't relaxed again in our DFT code, which would usually change the energies only slightly. A capture's relaxation and emission peak are more sensitive to that."}, "notes": ["Charges from +1 to −3 were calculated, in a supercell of 96 atoms whose images lie 11.3 Å apart. There, at one mean-value k-point, away from Γ, VASP relaxed 21 defect structures with PBEsol, and then, with r²SCAN, the best at each charge that the defect held. A relaxation stops, often at its first step in the second functional, once it is predicted to gain under 4 meV more in the first or 8 meV in the second, and that gain is counted. One that runs out of steps may have up to 50 meV left. The size correction (after Kumagai and Oba) uses a static permittivity of 30 to 112 by axis.", "Where W has a partly filled d or f shell, its levels are less sure, since r²SCAN misplaces such a shell.", "Spin–orbit coupling is left out, though it is strong in the 5d shell of W, so any level or spin that involves that shell is less sure.", "The remaining notes are on the crystal's structure and ground state.", "With spin–orbit coupling a gap in r²SCAN is usually too narrow, so it needn't be nearer the real one than the gap without."], "caution": "Some of these results are doubtful; see the notes after them.", "values": {"host_band_gap_eV": 4.45, "stable_charges": [1, 0, -1], "further_charges_may_be_stable": true, "transition_levels": [{"charges": "+1/0", "above_valence_band_eV": 3.69, "below_conduction_band_eV": 0.76}, {"charges": "0/-1", "above_valence_band_eV": 3.74, "below_conduction_band_eV": 0.71}], "formation_energy_with_fermi_level_at_valence_band_top_eV": {"+1": -2.89, "0": 0.8, "-1": 4.54}, "formation_energy_with_fermi_level_in_mid_gap_eV": -0.67, "growth_for_these_energies": {"favours_the_defect": "most", "chemical_potentials_from_elements_at_0_K_eV": {"W": -1.91, "Ta": -4.74}, "in_equilibrium_with": ["elemental Bi", "solid W₉O₂₆ (structure by analogy)", "solid Bi₂W₂O₉ from the Materials Project"]}, "unpaired_electrons": {"+1": 0, "0": 1, "-1": 0}, "capture_of_a_carrier": {"charge_before": 0, "captures": "hole", "zero_phonon_line_eV": 3.69, "relaxation_energy_eV": 0.85, "mean_phonon_energy_meV": 81, "huang_rhys_factor": 10.4, "classical_barrier_to_nonradiative_capture_eV": 2.39, "emission_peak_if_radiative_eV": 2.85, "emission_width_at_300_K_eV": 0.65}}, "structure": {"cell": {"a": 5.66, "b": 11.801, "c": 4.985}, "sites": [["Bi", "4c", 0.25, 0, 0.2209], ["Ta", "4d", 0.6361, 0.25, 0.25], ["O", "8e", 0.0849, 0.0977, 0.9123], ["O", "8e", 0.1435, 0.6959, 0.0058]], "relaxed_in": "r²SCAN", "starting_structure": "a measured one from the Crystallography Open Database"}, "ground_state": {"method": "r²SCAN", "program": "our DFT code", "energy_above_hull_meV_per_atom": 0, "magnetic_order": "none"}, "notes_on_the_results": {"notes": ["Aligned by the mean electrostatic potential, HSE06's valence-band top lies 0.67 eV below r²SCAN's, and its conduction-band bottom 0.28 eV above r²SCAN's, whose gap is 3.50 eV with the supercell's settings. These values leave out spin–orbit coupling, which narrows the ground state's gap by 0.27 eV. Unless it is said below, a deep level stays put while those edges move, so its depth changes by that edge's shift.", "The formation energies and levels are from single points in our DFT code with r²SCAN, at the same k-point, on the structures that VASP relaxed: the perfect cell's and the defect's at charges of +1, 0, −1, −2 and −3. The elements' energies are our DFT code's too, as the chemical potentials are. The structures, the spins, the orbitals that decide which states count and the relaxation that follows a capture are VASP's. So are r²SCAN's own gap and band edges above, and the energy by which the perfect crystal traps a carrier, which therefore compares only roughly with the energies here.", "At a charge of +1, it has 6 O at 1.82 to 2.04 Å, where Ta had 6 O at 1.89 to 2.10 Å. At a charge of 0, with one unpaired electron and 75% of the atoms' spin on one W, it has 6 O at 1.81 to 2.05 Å, where Ta had 6 O at 1.89 to 2.10 Å. At a charge of −1, it has 6 O at 1.81 to 2.07 Å, where Ta had 6 O at 1.89 to 2.10 Å. At a charge of −3, it has 6 O at 1.80 to 2.04 Å, where Ta had 6 O at 1.89 to 2.10 Å.", "At a charge of 0 the defect can capture a hole from the valence-band top, which frees 3.69 eV. The atoms then move, by 2.5 amu^½ Å in mass-weighted distance, and give 0.85 eV to phonons, so the emission peaks at 2.85 eV. Of that relaxation, 0.29 eV is the correction for the cell's size, mostly for the ions' polarisation beyond it. The motion and its forces are only those within the cell. By the forces that set off that motion, the phonons' mean energy is 81 meV, and so the Huang–Rhys factor is 10. That makes the band 0.62 eV wide at half its height in the cold, and 0.65 eV at 300 K. The two states' parabolas cross 2.4 eV up, which is the classical barrier to capture without light. Any error in HSE06's gap passes into these energies. Stiff modes rule the phonons' mean energy, so the Huang–Rhys factor is a lower bound. This isn't the light of a transition within W's own d or f shells, which wasn't calculated. The hole is taken from its band's edge, though by this method it first traps itself in this crystal, by 0.42 eV, which would lower the zero-phonon line by as much. In our tests in GaN, this method's emission peaks were 0.15 to 0.9 eV too low.", "At a charge of −3, but for the move of the conduction-band bottom to HSE06's, electrons are bound hardly more deeply than in the perfect crystal, if at all, and may lie on the host. So that charge isn't counted. Whether a charge more negative than −1 is stable isn't known, since that turns on an energy that this method can't give.", "These numbers aren't settled, and are only for information. With the Fermi level at the valence-band top, the formation energy came out at 8.51 eV at a charge of −2 and 12.25 eV at −3. Counted from the valence-band top, the runs put the level (−1/−3) at 3.85 eV.", "O₂ is taken as no richer than at 1000 K and 1 bar, and all else is at 0 K. With the Fermi level less than 2.89 eV above the valence-band top its energy is below zero, so it would form until it had pushed the Fermi level back.", "The charge 0 is stable by only 0.02 eV, which is within this method's error, so it may not be stable at all. Each charge's spin was chosen at a k-point that splits degenerate levels, and in PBEsol unless another came close there, so a higher one may be the true one. Only the nearest neighbours are listed, so longer bonds may be left out. In such a compound of Bi and Ta, HSE06's gap may be too wide as well as too narrow, and the levels' depths err with it. The edges' error also passes into the formation energies of charged states, and of those with a shallow or localised carrier.", "The remaining notes are on the crystal's structure and ground state.", "Without spin–orbit coupling, a wide gap in r²SCAN of an oxide of Bi is typically within about 10% of the measured edge of absorption."]}, "run_times": {"this_property": ["Our DFT code, r²SCAN single point, 7 runs: from 12 s (24 atoms, 24 k-points) to 91 s (96 atoms, 1 k-point, charged cell) on 4 vCPUs, summing to 7.1 min.", "Our DFT code, HSE06 single point with band energies (24 atoms, 18 k-points, bands at 3 k-points): 68 s on 16 vCPUs (AMD EPYC).", "Our DFT code, r²SCAN single point with band energies (24 atoms, 64 k-points, bands at 4 k-points): 22 s on 4 vCPUs (AMD EPYC).", "Our DFT code, r²SCAN DFPT Γ-point phonons, permittivity and Born charges with their ground state (24 atoms, 24 k-points, further k-points of its own for the field's response): 68 s on 16 vCPUs (AMD EPYC).", "Our DFT code, r²SCAN DFPT Γ-point phonons with their ground state (24 atoms, 120 k-points): 2.3 min on 16 vCPUs (AMD EPYC).", "pydefect, finite-size charge corrections, 25 runs: 2 to 3 s each on 4 vCPUs, summing to 65 s.", "Its runs, timed or not, include those on the perfect crystal, and any on an element, but not those behind its hull of competing phases."]}}